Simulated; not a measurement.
{"formula": "Na2SnTeO6", "space_group": "P2_1/c", "property": "lattice thermal conductivity", "of": {"temperature_K": 600}, "method": {"name": "the phonons' Boltzmann equation with three-phonon, four-phonon and isotope scattering, and wave-like tunnelling between branches, on forces from r²SCAN", "program": "The DFT code, phono3py 4.13 and FourPhonon 1.3, with our own scripts for the force constants", "known_error": "In our test of r²SCAN near 300 K on 7 crystals with such strongly damped phonons, it was typically a factor of 1.4 from the measured value, and mostly too low."}, "notes": ["The conductivity is a mean over directions, for the perfect lattice as it is at 0 K, whether or not that survives to this temperature.", "The force constants were fitted to the forces in 70 randomly displaced supercells, with Born charges found by perturbation theory with r²SCAN.", "The strongest bonds set the cubic forces' share, which says little of a loosely held atom.", "The carriers' medians are weighted by the heat that each mode carries, and that of the free path needn't be the product of the other two. These medians follow whichever modes still carry the heat, so more scattering can raise them.", "Branches are counted from the lowest at each wavevector.", "The phonons' mesh has 405 wavevectors, and a listed mode's share of the heat is that of all its equivalent wavevectors together. The modes nearest Γ also stand for the longer waves that the mesh misses, so their shares, and those of the lowest frequencies, depend on the mesh. The four-phonon rates are sampled at random, so the lifetime and share of a mode that is scattered mostly that way can be far off.", "Tunnelling between branches is in the conductivity, and is left out of the shares of the heat and of the medians.", "An element's sites are numbered in the order in which the structure lists them.", "Wavevectors q are in the reciprocal axes of the conventional cell.", "The values leave out spin–orbit coupling.", "The remaining notes are on the crystal's structure and ground state.", "A real form can lie above another if it is made at high pressure or temperature. DFT can also misrank two forms, as r²SCAN puts rutile above anatase, and hcp Co above bcc.", "The gap of an oxide of Zn, Cd, In or tetravalent Sn in r²SCAN is often half the real one."], "caution": "Some of these results are doubtful; see the notes after them.", "values": {"conductivity_W_per_m_K": 3.2, "conductivity_by_axis_W_per_m_K": {"a": 3.3, "b": 3.1, "c": 3.4}, "principal_conductivities_W_per_m_K": [3.1, 3.1, 3.4], "isotopically_pure_conductivity_W_per_m_K": 3.2, "conductivity_in_100_nm_grains_W_per_m_K": 2.8, "conductivity_by_axis_within_one_100_nm_grain_W_per_m_K": {"a": 2.9, "b": 2.7, "c": 3.0}, "frequency_below_which_heat_is_carried_in_100_nm_grains_cm-1": {"50%": 89, "90%": 362}, "percent_of_heat_by_the_lowest_three_branches_in_100_nm_grains": 68, "lattice_thermal_diffusivity_mm2_per_s": 0.96, "isochoric_heat_capacity_MJ_per_m3_K": 3.37, "heat_carriers": {"median_free_path_nm": 11, "median_speed_km_per_s": 3.5, "median_lifetime_ps": 3.0, "percent_of_heat_capacity_that_carries_half_the_heat": 0.79}, "frequency_below_which_heat_is_carried_cm-1": {"50%": 77, "90%": 287}, "percent_of_heat_by_frequency_cm-1": {"0 to 100": 64, "100 to 200": 21, "200 to 300": 6, "300 to 400": 2, "400 to 500": 1, "500 to 600": 0, "600 to 700": 6}, "percent_of_heat_by_branch": {"1": 28, "2": 23, "3": 22, "4": 4, "5": 2, "6": 1, "7 to 60": 20}, "modes_that_carry_the_most_heat": [{"branch": 1, "at": "q = (0, 0, 1/5)", "equivalent_wavevectors": 2, "frequency_cm-1": 33, "speed_km_per_s": 3.7, "lifetime_ps": 25, "percent_of_heat": 2.4}, {"branch": 3, "at": "q = (1/9, 0, −1/45)", "equivalent_wavevectors": 2, "frequency_cm-1": 50, "speed_km_per_s": 6.2, "lifetime_ps": 9.2, "percent_of_heat": 2.3}, {"branch": 3, "at": "q = (1/9, 0, −2/9)", "equivalent_wavevectors": 2, "frequency_cm-1": 53, "speed_km_per_s": 6.2, "lifetime_ps": 8.6, "percent_of_heat": 2.3}, {"branch": 3, "at": "q = (0, 1/9, 0)", "equivalent_wavevectors": 2, "frequency_cm-1": 46, "speed_km_per_s": 6.7, "lifetime_ps": 8.3, "percent_of_heat": 2.1}, {"branch": 3, "at": "q = (0, 1/9, 1/5)", "equivalent_wavevectors": 4, "frequency_cm-1": 74, "speed_km_per_s": 6.4, "lifetime_ps": 4.6, "percent_of_heat": 2.1}, {"branch": 3, "at": "q = (1/9, 1/9, −1/45)", "equivalent_wavevectors": 4, "frequency_cm-1": 71, "speed_km_per_s": 6.6, "lifetime_ps": 4.2, "percent_of_heat": 2.0}, {"branch": 3, "at": "q = (1/9, 1/9, −2/9)", "equivalent_wavevectors": 4, "frequency_cm-1": 74, "speed_km_per_s": 6.6, "lifetime_ps": 3.9, "percent_of_heat": 1.9}, {"branch": 1, "at": "q = (1/9, 1/9, −2/9)", "equivalent_wavevectors": 4, "frequency_cm-1": 40, "speed_km_per_s": 3.6, "lifetime_ps": 12, "percent_of_heat": 1.7}], "heat_capacity_weighted_anharmonic_linewidth_percent_of_frequency": 4.5, "that_linewidth_without_four_phonon_scattering_percent": 2.9, "cubic_forces_at_classical_thermal_displacements_percent_of_harmonic": 22, "four_phonon_percent_of_heat_carrying_phonons_scattering": 21, "tunnelling_percent_of_conductivity": 23}, "structure": {"cell": {"a": 5.405, "b": 5.483, "c": 9.41, "beta": 125.07}, "sites": [["Na", "4e", 0.2406, 0.0409, 0.7498], ["Sn", "2a", 0, 0, 0], ["Te", "2d", 0.5, 0, 0.5], ["O", "4e", 0.1664, 0.1966, 0.4547], ["O", "4e", 0.2601, 0.7131, 0.4526], ["O", "4e", 0.3487, 0.0251, 0.2589]], "relaxed_in": "r²SCAN", "starting_structure": "a measured one from the Crystallography Open Database"}, "ground_state": {"method": "r²SCAN", "program": "dft", "energy_above_hull_meV_per_atom": 43, "magnetic_order": "none"}, "notes_on_the_results": {"notes": ["The direction of the lowest principal value lies 9° from the normal to b and c.", "The conductivity would be 26% higher without four-phonon scattering, and unchanged in the relaxation-time approximation.", "Our own correction for the longest sound waves, which phono3py's mesh samples poorly, gives 11% of the conductivity.", "The grains' walls are taken to scatter every phonon. The conductivity in grains includes 0.75 W/(m K) of tunnelling, which was calculated again with the walls' scattering added to the modes' widths. The values by axis within one grain include tunnelling.", "Tunnelling isn't calculated again for the mean values without four-phonon scattering and with one isotope of each element, but is held at 0.74 W/(m K).", "By the fitted force constants, the lowest optical mode at Γ is 107 cm⁻¹, moving the atoms mostly along a, with 37% of its kinetic energy on Te, 33% on Sn and 24% on O (12% on O1 and 11% on O2); and the lowest mode of the waves that double the cell, at q = (0, 0, 1/2), is 75 cm⁻¹, moving the atoms mostly along a, with 34% of its kinetic energy on Te, 32% on Sn and 24% on O (11% on O1). A mode can be low because its atoms are heavy, so these shares needn't show which atom is held most loosely.", "At 600 K its phonons are strongly damped. Heat then also shifts their frequencies, which is left out, and can change the value by a third or more.", "A separate calculation of its harmonic spectrum, by frozen waves, found no imaginary mode at its own wavevectors.", "The remaining notes are on the crystal's structure and ground state.", "The crystal lies 43 meV per atom above another structure of this formula, one from our own calculations in space group R3."]}, "run_times": {"this_property": ["Drawing of randomly displaced supercells: 3 s on 4 vCPUs (AMD EPYC).", "r²SCAN single point, 70 runs: from 7 s (60 atoms, 2×2×2 k-mesh) to 19 s (100 atoms, 2×2×2 k-mesh) on 16 vCPUs (AMD EPYC), summing to 13 min.", "r²SCAN single point, 4 runs (60 atoms, 6 k-points): 18 to 19 s each on 4 vCPUs (AMD EPYC), summing to 73 s.", "r²SCAN DFPT permittivity and Born charges with their ground state (20 atoms, 72 k-points, further k-points of its own for the field's response): 1.7 min on 4 vCPUs (AMD EPYC 9R45).", "phono3py and FourPhonon, phonon Boltzmann transport with three-phonon scattering and randomly sampled four-phonon processes, after a fit of force constants to given forces (20 atoms, 405 three-phonon q-points): 6.7 min on 16 vCPUs (AMD EPYC).", "Together these used 5.5 vCPU-hours."]}}